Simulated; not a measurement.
{"formula": "C27H28AsI2PPd", "space_group": "P1", "property": "spin–orbit splittings at the band edges", "method": {"name": "r²SCAN with spin–orbit coupling", "program": "dft", "known_error": "In our tests on 11 semiconductors with no atom heavier than tellurium, r²SCAN's split-off energies were typically 5% under the measured ones (in Carrier and Wei, arXiv:cond-mat/0403409), while its gaps are usually too narrow, and its spin splittings have had only one test against measurement (Sakano et al., arXiv:1205.3005)."}, "notes": ["The bands, and so the gap, were made self-consistent with spin–orbit coupling, with no atom moved.", "Coordinates of k are in the reciprocal axes of the conventional cell.", "The remaining notes are on the crystal's structure and ground state.", "In a crystal of molecules, the gap in r²SCAN+rVV10 was typically 35 to 45% narrower than by G₀W₀ in our tests."], "values": {"r²SCAN_gap_without_the_coupling_eV": 2.2, "r²SCAN_gap_with_the_coupling_eV": 2.1, "valence_top_at": "near k = (−0.39, 0.2, 0.1)", "conduction_bottom_at": "near k = (0.08, 0.26, 0.36)", "valence_spin_splitting_meV": 19, "conduction_spin_splitting_meV": 13}, "structure": {"cell": {"a": 8.893, "b": 8.898, "c": 9.249, "alpha": 98, "beta": 110.92, "gamma": 98.31}, "sites": [["Pd", "1a", 0.005, -0.0029, -0.0029], ["C", "1a", 0.0172, 0.3124, 0.4809], ["C", "1a", 0.0511, 0.4655, 0.5605], ["C", "1a", 0.0564, 0.2768, 0.3478], ["C", "1a", 0.1243, 0.5845, 0.509], ["C", "1a", 0.1249, 0.3974, 0.2941], ["C", "1a", 0.1594, 0.55, 0.3748], ["C", "1a", 0.2042, 0.0139, 0.3888], ["C", "1a", 0.2365, 0.0401, 0.5504], ["C", "1a", 0.3094, 0.9442, 0.3325], ["C", "1a", 0.3698, 0.9943, 0.6533], ["C", "1a", 0.363, 0.6596, 0.0198], ["C", "1a", 0.4437, 0.8995, 0.4366], ["C", "1a", 0.4733, 0.9239, 0.597], ["C", "1a", 0.5421, 0.7304, 0.0823], ["C", "1a", 0.5539, 0.4049, 0.6383], ["C", "1a", 0.5893, 0.5465, 0.7415], ["C", "1a", 0.6019, 0.8601, 0.0151], ["C", "1a", 0.6597, 0.5764, 0.2942], ["C", "1a", 0.6674, 0.6968, 0.1989], ["C", "1a", 0.6819, 0.0087, 0.1484], ["C", "1a", 0.6684, 0.3101, 0.6636], ["C", "1a", 0.6996, 0.1554, 0.0828], ["C", "1a", 0.7401, 0.5923, 0.8697], ["C", "1a", 0.8314, 0.7943, 0.2225], ["C", "1a", 0.8175, 0.355, 0.7934], ["C", "1a", 0.8426, 0.9714, 0.2684], ["C", "1a", 0.8545, 0.4971, 0.8964], ["As", "1a", 0.8018, 0.7969, 0.9993], ["P", "1a", 0.0317, 0.0758, 0.253], ["H", "1a", 0.0187, 0.492, 0.6621], ["H", "1a", 0.1506, 0.7035, 0.572], ["H", "1a", 0.1597, 0.0962, 0.5987], ["H", "1a", 0.1535, 0.3712, 0.1902], ["H", "1a", 0.2146, 0.6423, 0.3328], ["H", "1a", 0.2862, 0.9275, 0.2074], ["H", "1a", 0.2889, 0.7489, 0.0065], ["H", "1a", 0.3238, 0.5865, 0.9017], ["H", "1a", 0.3322, 0.5863, 0.0947], ["H", "1a", 0.3907, 0.0172, 0.7778], ["H", "1a", 0.4371, 0.3694, 0.5378], ["H", "1a", 0.5255, 0.846, 0.3926], ["H", "1a", 0.5003, 0.6206, 0.7198], ["H", "1a", 0.5115, 0.8791, 0.9077], ["H", "1a", 0.5804, 0.8914, 0.6771], ["H", "1a", 0.5376, 0.5016, 0.2507], ["H", "1a", 0.5792, 0.1644, 0.0011], ["H", "1a", 0.5973, 0.0183, 0.2095], ["H", "1a", 0.6409, 0.2004, 0.5824], ["H", "1a", 0.7477, 0.5031, 0.2906], ["H", "1a", 0.6951, 0.628, 0.4194], ["H", "1a", 0.7457, 0.2595, 0.1761], ["H", "1a", 0.7814, 0.1554, 0.0182], ["H", "1a", 0.8524, 0.0007, 0.3906], ["H", "1a", 0.9063, 0.2804, 0.814], ["H", "1a", 0.9387, 0.7548, 0.2944], ["H", "1a", 0.9603, 0.2224, 0.5243], ["H", "1a", 0.9725, 0.5335, 0.9955], ["I", "1a", 0.2606, 0.1999, 0.0022], ["I", "1a", 0.9216, 0.8758, 0.6929]], "relaxed_in": "r²SCAN+rVV10", "starting_structure": "a measured one from the Crystallography Open Database"}, "ground_state": {"method": "r²SCAN+rVV10", "program": "dft", "energy_above_hull_meV_per_atom": 153, "magnetic_order": "none"}, "notes_on_the_results": {"notes": ["Without the coupling, neither edge is a threefold level that lies clear of the other bands, so no split-off energy is given.", "Spins at the valence edge: the band's two branches lie 19 meV apart, with their spins roughly along [1 0 2]. The edge is a valley away from the k-points at which time reversal makes them meet, so it has no linear coefficient. Of such points the band comes nearest to the edge at the zone-boundary point k = (0.5, −0.5, 0), 7.8 meV lower, near which its branches part by 2αk, with α of 0.13 eV Å roughly along [1 0 2] and next to nothing across it.", "Spins at the conduction edge: the band's two branches lie 13 meV apart, with their spins roughly along [3 −1 0]. The edge is a valley away from the k-points at which time reversal makes them meet, so it has no linear coefficient. Of such points the band comes nearest to the edge at the zone-boundary point k = (0.5, 0, −0.5), 13 meV higher, near which its branches part by 2αk, with α of 0.07 eV Å roughly along [1 1 −3] and under 0.05 across it."]}, "run_times": {"this_property": ["r²SCAN single point, 2 runs (60 atoms): 25 s (18 k-points) and 74 s (80 k-points) on 16 vCPUs (Intel Xeon).", "r²SCAN single point with band energies, 2 runs (60 atoms, 18 k-points): 28 s (bands at 78 k-points) and 36 s (bands at 68 k-points) on 16 vCPUs (AMD EPYC).", "r²SCAN+SOC single point with band energies (60 atoms, 18 k-points, with a search for the band edges over many further k-points): 4.5 min on 16 vCPUs (Intel Xeon).", "Together these used 1.9 vCPU-hours."]}}